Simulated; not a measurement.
{"formula": "Ti6Si2P", "space_group": "P-62m", "property": "plasma frequency and Fermi velocity", "method": {"name": "r²SCAN", "program": "The DFT code and BoltzTraP2 26.3.1", "known_error": "In our tests on 28 metals, its plasma frequencies missed the measured ones by 13% in the median and were mostly too high, most of all in the magnets Fe and FeSn, at 1.7 and 2.6 times the measured."}, "notes": ["BoltzTraP2 interpolated the bands from 336 irreducible k-points. The sums over the Fermi surface are at 300 K, without spin–orbit coupling. The plasma frequency is Drude's, unscreened. All electrons are taken to have one mean free path λ, which isn't calculated. Correlations that make electrons heavier are left out."], "values": {"plasma_frequency_eV": 2.37, "rms_fermi_velocity_1e5_m_per_s": 3.21, "resistivity_times_mean_free_path_1e-16_ohm_m2": 28.9, "lowest_plasma_frequency_eV": 1.68, "highest_plasma_frequency_eV": 3.35, "resistivity_times_mean_free_path_along_best_axis_1e-16_ohm_m2": 14.5, "resistivity_times_mean_free_path_along_worst_axis_1e-16_ohm_m2": 57.5}, "structure": {"cell": {"a": 6.777, "c": 3.46}, "sites": [["Ti", "3f", 0.2542, 0, 0], ["Ti", "3g", 0.5987, 0, 0.5], ["Si", "2c", "1/3", "2/3", 0], ["P", "1b", 0, 0, 0.5]], "relaxed_in": "r²SCAN", "starting_structure": "a calculated one, made by putting other elements into a structure from the Materials Project or the Crystallography Open Database and relaxing it with the learned potential PET-OMat"}, "ground_state": {"method": "r²SCAN", "program": "dft", "energy_above_hull_meV_per_atom": 0, "magnetic_order": "none"}, "notes_on_the_results": {"notes": ["The plasma frequency is 1.68 eV in the ab plane and 3.35 along c, with a root mean square of 2.37. On their own k-mesh, these sums have 0.32 states per eV and atom at the Fermi level.", "The resistivity times λ is 57.5 × 10⁻¹⁶ Ω m² in the ab plane and 14.5 along c, with a harmonic mean of 28.9."]}, "run_times": {"this_property": ["r²SCAN single point with band energies, 2 runs (9 atoms, 396 k-points): 16 s (bands at 64 k-points) and 16 s (bands at 140 k-points) on 4 vCPUs (AMD EPYC).", "r²SCAN single point with band energies, 3 runs (9 atoms, 396 k-points): from 11 s (bands at 336 k-points) to 13 s (bands at 320 k-points) on 16 vCPUs (AMD EPYC), summing to 35 s.", "BoltzTraP2, band interpolation and Boltzmann transport, 3 runs (9 atoms, 8 bands): from 5 s (64 irreducible k-points) to 5 s (336 irreducible k-points) on 4 vCPUs (AMD EPYC), summing to 15 s.", "Together these used 12 vCPU-minutes."]}}